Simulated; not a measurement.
{"formula": "V6MnGe", "space_group": "Pm-3", "property": "relaxed structure and formation energy", "method": {"name": "r²SCAN", "program": "dft", "known_error": "On magnetic metals in our tests, it missed measured formation enthalpies by 0.08 eV per atom and volumes by 2% on average. Its competing phases and elements may have used one too. Put on one zero, their energies agreed within 0.13 meV per atom in nine of ten, but about one magnetic run in fifty ended in another state."}, "notes": ["A learned potential took the relaxation's first steps, and DFT finished it. No distortion of lower symmetry was looked for, except any that an order of spins or orbitals brings, so the crystal may be unstable against one.", "The hull is built from a list of measured and predicted phases of these elements, in the same method. Most of those were relaxed by a learned potential and then loosely by DFT, which in a few left the potential's cell as it was.", "In our tests the cohesive energies of 22 transition metals missed by 0.4 eV per atom on average, and a compound carries its elements' errors in proportion.", "The states at the Fermi level are averaged over about 0.1 eV.", "The formation energy is relative to bcc V, antiferromagnetic δ-Mn (lower in r²SCAN than its usual form) and diamond Ge.", "Our list of phases has no other structure of this formula, so none was compared.", "r²SCAN can give a metal moments that are too large, or that the real one lacks, and can choose the wrong order."], "structure": {"cell": {"a": 4.713}, "sites": [["V", "6f", 0.2435, 0, 0.5], ["Mn", "1a", 0, 0, 0], ["Ge", "1b", 0.5, 0.5, 0.5]], "relaxed_in": "r²SCAN", "before_relaxation": {"source": "a calculated one from the Alexandria database", "space_group": "Pm-3", "cell": {"a": 4.708}, "sites": [["V", "6f", 0.2423, 0, 0.5], ["Mn", "1a", 0, 0, 0], ["Ge", "1b", 0.5, 0.5, 0.5]]}}, "values": {"formation_energy_eV_per_atom": -0.226, "energy_above_hull_meV_per_atom": 28, "cohesive_energy_eV_per_atom": 4.62, "band_gap_eV": 0.0, "states_at_fermi_level_per_eV_per_atom": 0.76, "unenhanced_sommerfeld_coefficient_mJ_per_K2_per_mol_of_atoms": 1.8, "density_g_per_cm3": 6.87, "volume_Å3_per_atom": 13.09, "magnetic_order": "ferrimagnetic", "kind_of_order_is_decided_in_this_method": true, "net_moment_μB_per_formula_unit": 0.05, "dimensions_of_bonding": 3, "is_polar": false, "nearest_neighbours_Å": {"V–V": 2.3, "V–Mn": 2.62, "V–Ge": 2.65}, "neighbours": {"V": "10 V (1 at 2.30, 1 at 2.42 and 8 at 2.89 Å), 2 Mn at 2.62 Å and 2 Ge at 2.65 Å", "Mn": "12 V at 2.62 Å [distorted icosahedron]", "Ge": "12 V at 2.65 Å [icosahedron]"}, "lowest_mixture_of_other_formulas": [{"formula": "V7Ge", "space_group": "Pm-3", "share_of_atoms": 0.5, "formation_energy_eV_per_atom": -0.205, "structure_is_by_analogy": true}, {"formula": "V3Ge", "space_group": "Pm-3n", "share_of_atoms": 0.25, "formation_energy_eV_per_atom": -0.384, "structure_is_from": "the Materials Project"}, {"formula": "VMn", "space_group": "Pm-3m", "share_of_atoms": 0.25, "formation_energy_eV_per_atom": -0.224, "structure_is_from": "the Materials Project"}], "energy_above_that_mixture_meV_per_atom": 28}, "notes_on_the_results": {"notes": ["The relaxed crystal is itself among the listed phases, one from Alexandria."]}, "run_times": {"relaxation_and_ground_state": ["The learned potential PET-OMat, first guess at the structure, which DFT may not use (8 atoms): 10 s on 4 vCPUs (AMD EPYC).", "r²SCAN single point, 12 runs: from 9 s (8 atoms, 432 k-points, light settings) to 2.5 min (16 atoms, 432 k-points, spin-polarised) on 4 vCPUs, summing to 7.2 min.", "r²SCAN single point, 4 runs (16 atoms, spin-polarised, light settings): from 10 s to 17 s (both of those: 6×6×6 k-mesh) on 16 vCPUs (AMD EPYC), summing to 51 s.", "r²SCAN single point (16 atoms, 216 k-points, spin-polarised, light settings): 4 s on one H100 GPU.", "r²SCAN relaxation, 3 runs (spin-polarised, 6 steps): from 18 s (8 atoms, 432 k-points) to 1.9 min (16 atoms, 180 k-points) on 4 vCPUs (AMD EPYC), summing to 4.0 min.", "r²SCAN single point, 2 runs (8 atoms, 432 k-points, spin-polarised, light settings): 65 to 91 s each on 4 vCPUs (AMD EPYC).", "r²SCAN single point (16 atoms, 216 k-points, spin-polarised, light settings): 44 s on 16 vCPUs (AMD EPYC).", "r²SCAN single point with band energies (8 atoms, 864 k-points, bands at 121 k-points, spin-polarised): 17 s on 4 vCPUs (AMD EPYC 9R45).", "Together these used 83 vCPU-minutes and 4 s of an H100."]}}